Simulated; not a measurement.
{"formula": "CdGa4As4S", "space_group": "R3m", "property": "piezoelectric response", "method": {"name": "r²SCAN, from the Berry phases and stresses of strained cells, the Born charges and the vibrations at Γ, at 0 K", "program": "dft", "known_error": "In our tests of r²SCAN on three crystals like wurtzite, d₃₃ was 2 to 20% from the measured one, and a soft crystal's coefficients, or those whose electrons' and atoms' parts largely cancel, can be much further off."}, "notes": ["The coefficients are the independent ones of one domain, in Voigt's notation, with x along a and y in the plane of a and b. e is for a held strain, and d for a free crystal."], "caution": "Some of these results are doubtful; see the notes after them.", "structure": {"cell": {"a": 4.02, "c": 49.759}, "sites": [["Cd", "3a", 0, 0, 0], ["Ga", "3a", 0, 0, 0.1997], ["Ga", "3a", 0, 0, 0.4016], ["Ga", "3a", 0, 0, 0.5984], ["Ga", "3a", 0, 0, 0.8006], ["As", "3a", 0, 0, 0.0521], ["As", "3a", 0, 0, 0.2492], ["As", "3a", 0, 0, 0.4512], ["As", "3a", 0, 0, 0.8502], ["S", "3a", 0, 0, 0.6448]], "relaxed_in": "r²SCAN", "starting_structure": "a calculated one from the Materials Project"}, "values": {"largest_longitudinal_e_C_per_m2": null, "largest_longitudinal_d_pC_per_N": null, "largest_shear_d_pC_per_N": null, "size_of_hydrostatic_d_pC_per_N": null, "largest_longitudinal_g_mV_m_per_N": null, "largest_thickness_coupling_k2_percent": null, "largest_shear_thickness_coupling_k2_percent": null, "largest_clamped_film_e31f_C_per_m2": null, "largest_harvesting_figure_GPa": null, "e_C_per_m2": null, "d_pC_per_N": null}, "ground_state": {"method": "r²SCAN", "program": "dft", "energy_above_hull_meV_per_atom": 7, "magnetic_order": "none"}, "notes_on_the_results": {"notes": ["The numbers that follow are only as calculated, and are too unsure to count as results. The response to a field didn't converge with the k-points. The DFT code puts the error of ε∞ at 2.", "Piezoelectric stress coefficients, with x along a and y in the plane of a and b: e₁₅ = 0.03, e₂₂ = 0.10, e₃₁ = 0.04 and e₃₃ = −0.09 C/m². Strain coefficients, for a free crystal, as calculated but too unsure to count: d₁₅ = 0.3, d₂₂ = 1.1, d₃₁ = 0.4 and d₃₃ = −0.8 pC/N.", "Elastic constants, with the atoms free and no field: C₁₁ = 130, C₁₂ = 41.0, C₁₃ = 35.0, C₃₃ = 145, C₄₄ = 33.2 and C₁₄ = −10.9 GPa.", "The longitudinal e is largest in size along (x, y, z) = (0.00, 0.97, 0.24), at +0.12 C/m². Of that, +0.85 comes from the electrons with the atoms held, and −0.73 from the atoms' shifts, to which the vibration at 265 cm⁻¹ (51% Ga and 48% As, by kinetic energy) gives −0.37.", "A plate's most nearly longitudinal thickness vibration has a coupling k² of up to 0.1%, with the plate's normal along (x, y, z) = (0.00, 0.97, 0.23). Along it, the static permittivity with the cell held is 13.0, and the stiffness against stretching is 137 GPa. A shear thickness vibration's k² is up to 0.2%, with the normal along a.", "In a film that its substrate holds in the plane, the transverse coefficient e₃₁,f, which is the charge on its faces for a stretch in the plane, is up to 0.12 C/m² in size, with the film's normal along (x, y, z) = (0.00, −0.93, 0.37). The harvesting figure e₃₁,f²/ε is up to 0.1 GPa, with the normal along (x, y, z) = (0.00, −0.93, 0.37), where the film's relative permittivity is 13.0.", "In size, the largest longitudinal d is 1.2 pC/N, along (x, y, z) = (0.00, 0.99, 0.17). The largest voltage coefficient g of a plate with electrodes on its faces, which is d over the free crystal's permittivity, both along its normal, is 10.2 mV m/N, along (x, y, z) = (0.00, 0.98, 0.17). The largest shear coefficient of any cut is 2.2 pC/N in size, with the field along a, and the shear in a plane that contains the field. The hydrostatic coefficient, which is the polarisation that an equal pressure on all sides gives, is 0.0 pC/N in size. For a field along the polar axis, in whichever sense gives the larger result, the least of the three principal strain coefficients is −0.4 pC/N. That is no further from zero than its error of 0.8 pC/N, so its sign isn't settled.", "The electrons' and the atoms' parts largely cancel, so e and the figures that follow from it are rough.", "The remaining notes are on the crystal's structure and ground state.", "At its size, the gap in r²SCAN is typically 20 to 40% too narrow, by our tests, and can be under half the real one."]}, "run_times": {"this_property": ["r²SCAN DFPT Γ-point phonons, permittivity and Born charges with their ground state (10 atoms, 121 k-points, 864-point k-mesh for the field's response in a reduced basis): 17 min on 16 vCPUs (AMD EPYC).", "r²SCAN DFPT permittivity and Born charges with their ground state (10 atoms, 400 k-points, 2,240-point k-mesh for the field's response in a reduced basis): 16 min on 32 vCPUs (AMD EPYC).", "r²SCAN single point with Berry-phase polarisation, 5 runs (10 atoms, 11×11×11 k-mesh): 2.0 to 4.0 min each on 16 vCPUs, summing to 16 min.", "Together these used 17 vCPU-hours."]}}